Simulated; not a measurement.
{"formula": "HgCdPo2", "space_group": "R3m", "property": "relaxed structure and formation energy", "method": {"name": "r²SCAN+rVV10", "program": "our DFT code", "known_error": "On compounds with a large volume per atom in our tests, it missed measured formation enthalpies by 0.06 eV per atom and volumes by 1.7% on average."}, "notes": ["A learned potential took the relaxation's first steps, and DFT finished it. No distortion of lower symmetry was looked for, except any that an order of spins or orbitals brings, so the crystal may be unstable against one.", "The hull is built from a list of measured and predicted phases of these elements, in the same method. Most of those were relaxed by a learned potential and then loosely by DFT, which in a few left the potential's cell as it was.", "Without spin–orbit coupling, which lowers free atoms of Tl, Pb, Bi and Po, the cohesive energy is too high.", "The density takes Po's mass number as 209.", "A label such as Po1 counts that element's sites, in the structure's order.", "Nearly all the compounds of Po from which the hull is built are copies of like elements' compounds, so a missing competing phase is likelier than usual.", "Polonium has no stable isotope, so this crystal is radioactive."], "caution": "Some of these results are doubtful; see the notes after them.", "values": {"formation_energy_eV_per_atom": -0.159, "energy_above_hull_meV_per_atom": 16, "cohesive_energy_eV_per_atom": 1.9, "band_gap_eV": 0.0, "states_at_fermi_level_per_eV_per_atom": 0.01, "unenhanced_sommerfeld_coefficient_mJ_per_K2_per_mol_of_atoms": 0.02, "density_g_per_cm3": 8.01, "volume_Å3_per_atom": 37.87, "magnetic_order": "none", "formation_energy_with_spin_orbit_eV_per_atom": -0.112, "band_gap_with_spin_orbit_eV": 0.0, "states_at_fermi_level_with_spin_orbit_per_eV_per_atom": null, "dimensions_of_bonding": 3, "is_polar": true, "nearest_neighbours_Å": {"Cd–Po": 2.9, "Hg–Po": 2.91}, "neighbours": {"Hg": "4 Po (3 at 2.91 and 1 at 2.92 Å) [tetrahedron]", "Cd": "4 Po (3 at 2.90 and 1 at 2.91 Å) [tetrahedron]", "Po1": "3 Cd at 2.90 Å and 1 Hg at 2.92 Å", "Po2": "1 Cd at 2.91 Å and 3 Hg at 2.91 Å"}, "lowest_mixture_of_other_formulas": [{"formula": "CdPo", "space_group": "F-43m", "share_of_atoms": 0.5, "formation_energy_eV_per_atom": -0.304}, {"formula": "HgPo", "space_group": "P3_121", "share_of_atoms": 0.5, "formation_energy_eV_per_atom": -0.047, "structure_is_by_analogy": true}], "energy_above_that_mixture_meV_per_atom": 16}, "structure": {"cell": {"a": 4.753, "c": 23.228}, "sites": [["Hg", "3a", 0, 0, 0], ["Cd", "3a", 0, 0, 0.4999], ["Po", "3a", 0, 0, 0.1256], ["Po", "3a", 0, 0, 0.6251]], "relaxed_in": "r²SCAN+rVV10", "before_relaxation": {"source": "a guess, made by putting other elements into another crystal's structure, with its cell estimated from like compounds, by learned potentials and a fit to DFT's volumes", "space_group": "R3m", "cell": {"a": 4.781, "c": 23.418}, "sites": [["Hg", "3a", 0, 0, 0], ["Cd", "3a", 0, 0, 0.5], ["Po", "3a", 0, 0, 0.1258], ["Po", "3a", 0, 0, 0.6245]]}}, "notes_on_the_results": {"notes": ["The values with spin–orbit coupling rest on a further run, with no atom moved. All the others leave it out. In our tests on six compounds, our DFT code and VASP differed by 0.01 eV per atom on average in the coupling's effect on the formation energy. The states vary steeply with energy near the Fermi level, so their average can be far from the density at that level itself.", "The states at the Fermi level are averaged over about 0.1 eV. The mesh of k-points doesn't resolve so few, so they and the Sommerfeld coefficient are only rough.", "The formation energy is relative to solid Hg, hcp Cd and simple cubic Po.", "The HgPo in the mixture lies 56 meV per atom below a measured form, which is in space group Fm-3m (COD 1523090).", "Another structure of this formula, one built by analogy in space group I-42d, lies 2 meV per atom above the crystal, which counts as a tie, and has nearly the same volume.", "The relaxed crystal is itself among the listed phases, one built by analogy with a form of HgCdTe₂.", "No lower state came from starting with parallel spins.", "Any gap is under 0.05 eV, as the valence and conduction bands touch or nearly do.", "With spin–orbit coupling it has no gap, as the valence and conduction bands overlap by at least 0.02 eV. Without it there is none, as they touch.", "Its bands, in r²SCAN+rVV10, touch or overlap only slightly, and that functional can close a real gap."]}, "run_times": {"relaxation_and_ground_state": ["The learned potential PET-MAD, first guess at the structure, which DFT may not use (4 atoms): 17 s on 4 vCPUs (AMD EPYC).", "Our DFT code, r²SCAN+rVV10 single point, 4 runs (4 atoms): from 16 s (256 k-points, light settings) to 67 s (64 k-points, spin-polarised) on 4 vCPUs (Intel Xeon), summing to 2.9 min.", "Our DFT code, r²SCAN+rVV10 relaxation (4 atoms, 256 k-points, 9 steps): 4.0 min on 4 vCPUs (Intel Xeon).", "Our DFT code, r²SCAN+rVV10 relaxation (4 atoms, 1,372 k-points, 4 steps): 74 s on 16 vCPUs (Intel Xeon).", "Our DFT code, r²SCAN+rVV10 single point with band energies, 2 runs (4 atoms, 320 k-points): 31 s (bands at 3 k-points) and 76 s (bands at 154 k-points) on 4 vCPUs (Intel Xeon).", "Our DFT code, r²SCAN+rVV10 single point with band energies (4 atoms, 320 k-points, bands at 522 k-points): 83 s on 16 vCPUs (Intel Xeon).", "Our DFT code, r²SCAN+rVV10 single point with density of states (4 atoms, 864 k-points): 89 s on 4 vCPUs (Intel Xeon).", "Our DFT code, r²SCAN+rVV10+SOC single point with density of states (4 atoms, 864 k-points): 2.1 min on 16 vCPUs (Intel Xeon).", "Our DFT code, r²SCAN+rVV10+SOC single point with band energies (4 atoms, 864 k-points, bands at 9 k-points): 1.8 min on 16 vCPUs (Intel Xeon).", "Together these used 2.4 vCPU-hours."]}}